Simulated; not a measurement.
{"film": "amorphous In₂O₃", "gas": "Ar", "method": "Plane-wave PAW DFT in VASP 6.6.1, at Γ, in fixed periodic cells with one neutral molecule or atom of the gas. The learned potential PET-MAD-S 1.6, with D3, proposed the sites and paths, and chose the optimiser's steps. Any structure here was then relaxed on r²SCAN+rVV10's own forces, with a cutoff of 400 eV and VASP's standard PAW datasets for most non-metals. Those settings also gave the vibrations, and leave multiple bonds such as N₂'s about 1% too long. Energies are single points at those structures, with more accurate datasets and a cutoff of 600 eV, in r²SCAN+rVV10, rev-vdW-DF2, PBE0-D3(BJ) and r²SCAN. The last lacks long-range dispersion, and any of them may prefer another site or path than the first's. Spin is assumed to be absent. Energies have no zero-point or thermal term, unless they say so.", "cells": "The film is modelled by 6 periodic cells, with no surface, which were chosen from 8 for a low energy and a wide gap. First the learned potential PET-MAD-S 1.6 quenched them from the melt at a median of about 60 K/ps, with springs to keep hot anions from pairing. r²SCAN, in an earlier build of our DFT code, then aged each by keeping whichever of over 100 local disturbances lowered it, and r²SCAN+rVV10 relaxed it to zero stress. This case tried 5 of them, with their atoms relaxed again in VASP.", "check_against_measurements": "This case has no verdict of its own. r²SCAN+rVV10's medians, with zero-point energy, were compared with measurements by marks that were set beforehand. Plain, melt-quenched amorphous SiO₂ passes, against silica glass. For He, Ne, H₂, O₂, Ar and N₂ the barriers to diffusion are off by 0.11 eV (14%) on average, and the permeabilities, at 200 to 1,000 °C, by a factor of 5. With Kr too, the permeabilities' activation energies are off by 0.16 eV (19%). Ar's barriers are too high, and O₂'s and N₂'s too low. SiO₂ of ordinary density that was built by bond switching is too open: its permeabilities are about 30 times too high, and their activation energies just miss their mark of 25%. A looser set of four barriers to diffusion, whose real films may differ from these cells, is off by 44%, and misses its mark of 35%. He's in amorphous ZrSiO₄ is within 1%, and water's is too low by under 10% in SiO₂ and by about a quarter in porous SiCOH, but H₂'s in hydrogenated carbon is six times too high. Against membranes that probably have pores or defects, with no mark, the activation energies of He and H₂ in SiC:H are six to eight times too high, and in the most methylated SiCOH, He's is about 20% too high and CO₂'s a third of the measured one. So a deposited film may pass a gas far more easily than these cells do.", "known_errors": "These are of the barrier to permeation in r²SCAN+rVV10, with percentages of the values' mean size. A case's cells scatter by 0.42 eV (37%) on average, as a standard deviation, so a median of five is itself rough. In cells of 22 films, nearly all of light elements, eight k-points or single points in a second code (our DFT code) each moved it by under 0.01 eV (under 1%) on average. Relaxing at the final settings moved it by 0.02 eV (1%), mostly through one cell that fell by a fifth. In the learned potential, eight copies of the cell with one molecule lowered it by 0.04 eV (3%) on average, and by up to 0.12 eV, in the 20 that converged. A harder search from another seed gave the same value, to 0.03 eV, in 24 of 28 cells, a lower one in two, a higher one in one, and no path in one. ", "film_alone": {"atoms_in_a_cell": {"In": 42, "O": 63}, "density_g_per_cm3": 7.03, "median_gap_at_Γ_eV": {"r²SCAN+rVV10": 1.13, "rev-vdW-DF2": 0.66, "PBE0-D3(BJ)": 2.84, "r²SCAN": 1.17}}, "definitions": "A cell's path is the lowest that was found on which the gas can go on without end, in any one direction, through the periodic film. A window is a narrow place between two voids, and a top is a maximum of the energy along a path. The barrier to permeation is the highest top's energy minus the free gas's, and is negative where the whole path lies below that. The barrier to diffusion is that top's energy minus the cell's lowest site's, for a gas that has come to equilibrium among the sites. The gas has to stay whole, with no new covalent bond, though it may bind to a metal's ion, and H₂O, NH₃, HF and H₂ to any cation. Nothing here includes pinholes, cracks, grain boundaries, pores wider than a cell or transport after a reaction, any of which can carry far more in a real film. The potential searched the windows, dropping any hop in which the gas reacts, and it alone shows that a path joins up. DFT converged those of its tops that could be the highest, and their rivals, and then relaxed to both sides of the highest. A ring is a loop of the film's bonds at that top. The gas is followed in straight lines from the top to the minima on both sides, and may cross the smallest ring well before or after the top, which counts only if that ring is still whole. A larger ring is also named if one was found around the gas at the top. A top's lowest vibration is taken for the one along the path, and is left out. The gas's vibrations are harmonic, with the film held. One whose force constant is negative or under 0.05 eV/Å² is listed as soft, and is raised to that wherever it's used. The film's strain energy is that of its atoms as they stand, with the gas taken away, minus the relaxed film's. Two of the film's atoms count as bonded up to 0.33 Å beyond their covalent radii's sum, but not a metal to a metal, Si or Ge, nor two cations that only share an edge. A bond is listed as broken or made only if their distance also changes by more than 0.5 Å.", "cells_with_a_value": 5, "doubts": ["Some of these results are doubtful; see the notes after them."], "median_barrier_to_permeation_eV": {"r²SCAN+rVV10": 4.75, "rev-vdW-DF2": 4.84, "PBE0-D3(BJ)": 4.86, "r²SCAN": 5.09}, "methods_with_dispersion_agree_on_that": {"on_the_sign": true, "spread_eV": 0.11, "as_a_percent_of_r²SCAN+rVV10's": 2}, "median_barrier_to_diffusion_eV": {"r²SCAN+rVV10": 2.82, "rev-vdW-DF2": 2.62, "PBE0-D3(BJ)": 2.86, "r²SCAN": 2.83}, "r²SCAN+rVV10's_medians_with_the_gas's_zero-point_energy_eV": {"permeation": 4.78, "diffusion": 2.82}, "rough_permeability": {"about": "By transition-state theory at each cell's highest top alone: (kT/h) × (q_top/q_gas) × exp(−E/kT) × L²/(3V) ÷ RT. E is the barrier to permeation with no zero-point energy, L the path's repeat and V the cell's volume. q_top is the partition function of the gas's vibrations there, less the lowest, and q_gas the free ideal gas's in a unit volume, both from the bottoms of their wells. Every method takes r²SCAN+rVV10's vibrations. For a dilute gas, the flux through a film is this times the difference in pressure, divided by the thickness. It leaves out other paths and tops, tunnelling, the film's own motion and any change in the film on heating. It's therefore uncertain by a power of ten at best, and by many where the barrier is high, the film is cold or the cells differ.", "median_log10_of_mol_per_m_s_Pa": {"25 °C": {"r²SCAN+rVV10": -95.0, "rev-vdW-DF2": -96.3, "PBE0-D3(BJ)": -96.9, "r²SCAN": -100.7}, "200 °C": {"r²SCAN+rVV10": -65.1, "rev-vdW-DF2": -65.9, "PBE0-D3(BJ)": -66.3, "r²SCAN": -68.7}, "400 °C": {"r²SCAN+rVV10": -50.0, "rev-vdW-DF2": -50.5, "PBE0-D3(BJ)": -50.8, "r²SCAN": -52.5}}, "r²SCAN+rVV10's_in_each_cell": {"25 °C": [-103.7, -96.9, -93.0, -95.0, -80.2], "200 °C": [-70.4, -66.4, -63.9, -65.1, -55.8], "400 °C": [-53.6, -50.9, -49.1, -50.0, -43.5]}}, "by_cell": {"cell 1": {"search": "The potential tried 73 windows and relaxed 233 hops among 82 sites, in 79,330 force calls. The path repeats after 26.4 Å. DFT was run at 10 of its 25 tops, and at 6 of rival paths.", "highest_top": {"energy_above_the_free_gas_eV": {"r²SCAN+rVV10": 5.3, "rev-vdW-DF2": 5.37, "PBE0-D3(BJ)": 5.39, "r²SCAN": 5.64}, "r²SCAN+rVV10": {"it_is": "a structure that was relaxed across the path, where the energy was still rising", "zero-point_energy_above_the_free_gas's_eV": 0.04, "gas's_wavenumbers_per_cm": [260, 340], "nearest_contacts_Å": "Ar···O 2.43, Ar···O 2.47, Ar···O 2.53, Ar···In 2.57, Ar···O 2.60, Ar···O 2.64", "gas's_Bader_charge": -0.06, "from_its_centre_to_the_untouched_film's_nearest_atom_Å": 1.96, "film's_largest_move_Å": "O 0.92", "film's_strain_energy_eV": 2.35, "film's_bonds_changed": {"broken": {"In–O": 1}, "made": {"In–O": 1}}, "film's_atoms_within_4_Å_of_that_centre": "O -1.83 1.16 -1.10; O 0.88 1.77 1.48; O 2.26 -0.69 -0.91; In -2.45 -0.79 0.03; O 1.32 -1.89 1.20; O -1.46 -0.95 1.98; In 2.48 0.50 0.93; In 0.92 -2.36 -0.96; O -1.24 -1.89 -1.55; In -0.88 2.83 0.13; In -0.39 1.48 -2.65; In -0.50 0.92 2.92; In -0.21 -2.61 2.34; O -1.71 2.38 1.96; O 2.71 2.38 -0.91; O -0.03 3.32 -1.75; O 1.63 1.49 -3.22; O -0.34 -3.91 0.09; In 3.34 0.63 -2.05; O -3.85 0.61 0.85"}}, "barrier_to_diffusion_eV": {"r²SCAN+rVV10": 2.82, "rev-vdW-DF2": 2.62, "PBE0-D3(BJ)": 2.86, "r²SCAN": 2.83}}, "cell 2": {"search": "The potential tried 75 windows and relaxed 218 hops among 91 sites, in 78,564 force calls. The path repeats after 11.0 Å. DFT was run at 1 of its 14 tops, and at 5 of rival paths.", "highest_top": {"energy_above_the_free_gas_eV": {"r²SCAN+rVV10": 4.85, "rev-vdW-DF2": 4.87, "PBE0-D3(BJ)": 5.06, "r²SCAN": 5.21}, "r²SCAN+rVV10": {"it_is": "a converged saddle", "zero-point_energy_above_the_free_gas's_eV": 0.03, "gas's_wavenumbers_per_cm": [260, 290], "nearest_contacts_Å": "Ar···O 2.47, Ar···O 2.57, Ar···In 2.66, Ar···O 2.69, Ar···O 2.72, Ar···In 2.76", "gas's_Bader_charge": -0.06, "from_its_centre_to_the_untouched_film's_nearest_atom_Å": 1.72, "film's_largest_move_Å": "O 1.06", "film's_strain_energy_eV": 2.81, "part_of_that_which_stays_once_the_film_is_relaxed_without_the_gas_eV": 0.4, "film's_bonds_changed": {"broken": {"In–O": 6}, "made": {"In–O": 5}}, "film's_atoms_within_4_Å_of_that_centre": "O -0.52 0.89 2.25; O 1.10 1.16 -2.01; In -1.64 -2.06 -0.41; O -0.13 -2.22 1.51; O -1.89 -0.37 -1.91; In 1.94 1.94 -0.29; O 2.64 -0.78 -0.27; In -1.42 2.18 1.03; O 0.16 -2.41 -1.44; In 1.64 -1.05 -2.12; O -1.59 2.51 -0.98; In 2.01 -2.01 1.35; In -1.06 1.37 -2.65; O -2.80 -1.09 1.03; In -1.41 -0.90 2.74; O 0.42 3.21 0.64; In 1.28 1.01 3.30; O 2.49 2.03 1.81; O 2.55 -0.72 2.95"}}, "barrier_to_diffusion_eV": {"r²SCAN+rVV10": 2.37, "rev-vdW-DF2": 2.02, "PBE0-D3(BJ)": 2.63, "r²SCAN": 2.41}, "the_step_across_that_top_in_r²SCAN+rVV10": {"gas's_move_Å": 0.8, "film's_largest_move_Å": 1.0, "top_above_the_minima_on_its_two_sides,_at_the_relaxations'_settings_eV": [0.32, 0.13]}}, "cell 3": {"search": "The potential tried 70 windows and relaxed 252 hops among 89 sites, in 83,521 force calls. The path repeats after 15.3 Å. DFT was run at 5 of its 10 tops, and at 2 of rival paths.", "highest_top": {"energy_above_the_free_gas_eV": {"r²SCAN+rVV10": 4.65, "rev-vdW-DF2": 4.84, "PBE0-D3(BJ)": 4.5, "r²SCAN": 4.97}, "r²SCAN+rVV10": {"it_is": "a converged saddle", "zero-point_energy_above_the_free_gas's_eV": 0.03, "gas's_wavenumbers_per_cm": [220, 310], "nearest_contacts_Å": "Ar···O 2.50, Ar···O 2.52, Ar···O 2.56, Ar···In 2.59, Ar···O 2.82, Ar···O 2.83", "gas's_Bader_charge": -0.03, "from_its_centre_to_the_untouched_film's_nearest_atom_Å": 1.24, "film's_largest_move_Å": "O 1.68", "film's_strain_energy_eV": 3.01, "part_of_that_which_stays_once_the_film_is_relaxed_without_the_gas_eV": 0.1, "film's_bonds_changed": {"broken": {"In–O": 5}, "made": {"In–O": 3}}, "film's_atoms_within_4_Å_of_that_centre": "O -1.38 -0.04 -2.09; O -0.38 2.19 1.19; O 0.62 -1.11 2.22; In 1.42 -2.10 0.52; O 2.76 -0.48 0.37; O 0.13 2.37 -1.54; In 0.50 0.36 -2.84; In -1.85 1.89 -1.36; In 0.35 1.13 2.81; O 0.25 -2.94 -1.02; O -2.91 -0.94 1.29; In -1.40 -1.58 2.61; In 1.21 3.30 0.25; In -1.50 -2.22 -2.32; O 2.19 2.29 1.84; O -3.07 2.08 0.25; O -1.72 0.54 3.26; O 2.57 -0.61 -2.65"}}, "barrier_to_diffusion_eV": {"r²SCAN+rVV10": 2.32, "rev-vdW-DF2": 2.27, "PBE0-D3(BJ)": 2.11, "r²SCAN": 2.3}, "the_step_across_that_top_in_r²SCAN+rVV10": {"gas's_move_Å": 3.5, "film's_largest_move_Å": 1.8, "smallest_ring_found_that_the_gas_passes_through": "In₅O₅", "top_above_the_minima_on_its_two_sides,_at_the_relaxations'_settings_eV": [0.9, 2.27]}}, "cell 4": {"search": "The potential tried 70 windows and relaxed 197 hops among 90 sites, in 79,540 force calls. The path repeats after 11.1 Å. DFT was run at 1 of its 5 tops, and at 2 of rival paths.", "highest_top": {"energy_above_the_free_gas_eV": {"r²SCAN+rVV10": 4.75, "rev-vdW-DF2": 4.74, "PBE0-D3(BJ)": 4.86, "r²SCAN": 5.09}, "r²SCAN+rVV10": {"it_is": "a converged saddle", "zero-point_energy_above_the_free_gas's_eV": 0.03, "gas's_wavenumbers_per_cm": [190, 280], "nearest_contacts_Å": "Ar···In 2.56, Ar···O 2.64, Ar···In 2.65, Ar···O 2.75, Ar···O 2.84, Ar···O 2.87", "gas's_Bader_charge": -0.02, "from_its_centre_to_the_untouched_film's_nearest_atom_Å": 0.65, "film's_largest_move_Å": "O 2.29", "film's_strain_energy_eV": 3.57, "film's_bonds_changed": {"broken": {"In–O": 7}, "made": {"In–O": 7}}, "film's_atoms_within_4_Å_of_that_centre": "In -0.28 -1.61 1.97; O -1.37 1.88 -1.25; In 1.32 0.54 -2.23; O -1.98 -1.83 -0.54; O -1.01 0.20 2.65; O 2.75 -0.22 -0.77; O -0.55 -0.40 -2.88; In -0.12 2.96 0.03; O 1.19 2.21 1.59; O 0.82 -2.81 0.69; In -2.77 0.11 -1.16; O 1.64 2.41 -1.04; O 1.54 -0.80 2.60; O -3.13 -0.11 1.10; In 2.94 1.50 0.50; In 2.79 -1.73 0.99; In 0.64 1.15 3.33"}}, "barrier_to_diffusion_eV": {"r²SCAN+rVV10": 4.03, "rev-vdW-DF2": 3.83, "PBE0-D3(BJ)": 4.05, "r²SCAN": 4.04}, "the_step_across_that_top_in_r²SCAN+rVV10": {"gas's_move_Å": 6.6, "film's_largest_move_Å": 2.3, "smallest_ring_found_that_the_gas_passes_through": "In₅O₅", "larger_ring_found_around_the_gas_at_the_top": "In₆O₆", "top_above_the_minima_on_its_two_sides,_at_the_relaxations'_settings_eV": [1.75, 4.0]}}, "cell 5": {"search": "The potential tried 73 windows and relaxed 130 hops among 68 sites, in 66,786 force calls. The path repeats after 11.4 Å. DFT was run at 1 of its 16 tops, and at 0 of rival paths.", "highest_top": {"energy_above_the_free_gas_eV": {"r²SCAN+rVV10": 3.88, "rev-vdW-DF2": 4.16, "PBE0-D3(BJ)": 3.89, "r²SCAN": 4.19}, "r²SCAN+rVV10": {"it_is": "a converged saddle", "zero-point_energy_above_the_free_gas's_eV": 0.03, "gas's_wavenumbers_per_cm": [190, 270], "nearest_contacts_Å": "Ar···O 2.57, Ar···In 2.68, Ar···O 2.72, Ar···O 2.80, Ar···In 2.89, Ar···In 2.95", "gas's_Bader_charge": -0.03, "from_its_centre_to_the_untouched_film's_nearest_atom_Å": 0.85, "film's_largest_move_Å": "O 2.25", "film's_strain_energy_eV": 2.94, "part_of_that_which_stays_once_the_film_is_relaxed_without_the_gas_eV": 1.22, "film's_bonds_changed": {"broken": {"In–O": 3}, "made": {"In–O": 4}}, "film's_atoms_within_4_Å_of_that_centre": "O 0.63 -2.10 1.35; In -1.34 2.20 -0.74; O -1.05 2.09 1.38; O 0.85 -1.11 -2.42; In 1.30 -2.47 -0.76; In 1.77 0.90 -2.17; O -2.84 0.75 -0.21; O 0.46 2.46 -1.63; In -0.08 -0.81 3.03; O -1.95 -0.93 2.35; O 2.96 -1.35 -0.40; In -1.32 -2.89 1.15; O 2.97 1.71 -0.61; O 1.01 0.92 3.28; In -2.89 1.14 1.82; In 3.64 0.22 0.68; O -0.47 -3.53 -1.06; O -3.04 -2.55 0.11"}}, "barrier_to_diffusion_eV": {"r²SCAN+rVV10": 3.07, "rev-vdW-DF2": 3.09, "PBE0-D3(BJ)": 3.0, "r²SCAN": 3.06}, "the_step_across_that_top_in_r²SCAN+rVV10": {"gas's_move_Å": 5.4, "film's_largest_move_Å": 1.5, "smallest_ring_found_that_the_gas_passes_through": "In₅O₅", "top_above_the_minima_on_its_two_sides,_at_the_relaxations'_settings_eV": [2.48, 1.44]}}}, "notes_on_the_results": {"doubts": ["The relaxations from the two sides of cell 1's highest top ended in about the same place, so DFT hasn't shown what it joins.", "At cell 1's highest top, no saddle was accepted, and the energy was still rising along the proposed direction, so that value could be too low or too high.", "In cell 1, r²SCAN+rVV10 confirmed no saddle at 1 of the path's tops, and slid well aside and below the proposal there, so the value may be too low.", "The search in cell 1 stopped at its limit, so a lower path is more likely to have been missed there.", "The search in cell 2 stopped at its limit, so a lower path is more likely to have been missed there.", "In cell 3, r²SCAN+rVV10 confirmed no saddle at 1 of the path's tops, and slid well aside and below the proposal there, so the value may be too low.", "The search in cell 3 stopped at its limit, so a lower path is more likely to have been missed there.", "The search in cell 4 stopped at its limit, so a lower path is more likely to have been missed there."]}, "run_times": ["r²SCAN+rVV10 relaxation and vibrations of the free gas, in VASP (1 atoms): 98 s on 16 vCPUs (Intel Xeon).", "single points in r²SCAN+rVV10, then rev-vdW-DF2, then r²SCAN, then PBE0-D3(BJ), in VASP, 16 runs (1 to 106 atoms): 177 to 13,038 s each on 16 vCPUs (AMD EPYC, Intel Xeon).", "r²SCAN+rVV10 relaxation of the film alone, in VASP, 14 runs (105 atoms): 476 to 4,838 s each on 16 vCPUs (AMD EPYC, Intel Xeon).", "the search for sites and paths with the learned potential PET-MAD-S 1.6, 5 runs (106 atoms): 6,146 to 7,944 s each on 16 vCPUs (Intel Xeon).", "r²SCAN+rVV10 relaxation of the gas at a site, in VASP, 15 runs (106 atoms): 451 to 1,462 s each on 16 vCPUs (AMD EPYC, Intel Xeon).", "r²SCAN+rVV10 search for the saddle at a top, in VASP, 32 runs (106 atoms): 887 to 25,202 s each on 16 vCPUs (AMD EPYC, Intel Xeon).", "a search for the saddle at a top, in VASP, with no result as it passed its time limit: 28,804 s on 16 vCPUs (Intel Xeon).", "r²SCAN+rVV10 search for the saddle at a top, in VASP (106 atoms): 14,295 s on 32 vCPUs (AMD EPYC).", "r²SCAN+rVV10 second search for a saddle, with the electrons converged to 1e-7 eV, in VASP, 4 runs (106 atoms): 3,295 to 4,333 s each on 16 vCPUs (AMD EPYC, Intel Xeon).", "r²SCAN+rVV10 relaxations from both sides of the highest top, in VASP, 4 runs (106 atoms): 2,871 to 25,419 s each on 16 vCPUs (AMD EPYC, Intel Xeon).", "single points in r²SCAN+rVV10, in VASP, 10 runs (105 atoms): 696 to 2,696 s each on 16 vCPUs (AMD EPYC, Intel Xeon).", "r²SCAN+rVV10 vibrations of the gas in the held film, in VASP, 10 runs (106 atoms): 1,079 to 2,512 s each on 16 vCPUs (AMD EPYC, Intel Xeon).", "relaxations from both sides of a top, in VASP, with no result as it passed its time limit: 28,804 s on 16 vCPUs (AMD EPYC).", "r²SCAN+rVV10 relaxations from both sides of the highest top, in VASP (106 atoms): 7,217 s on 32 vCPUs (Intel Xeon)."]}